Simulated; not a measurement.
{"formula": "Th6PdSb2", "space_group": "P-62m", "property": "Bader charges", "method": {"name": "r²SCAN+rVV10, with Bader's analysis of the density", "program": "our DFT code", "known_error": "In our tests on over 100 crystals, our DFT code's and VASP's mean charges of an element differed by 0.01 e in the median, and by about 0.3 e at most, in perchlorates, where our DFT code's match a calculation with all the electrons."}, "notes": ["A Bader charge is not an oxidation state: in a salt it's usually smaller, and in an alloy it also counts how the atoms share the space.", "Our own script averages the atoms' charges, and gives any maximum of the density on a bond between two like atoms of a non-metal or metalloid to those atoms.", "Electrons between the atoms, as in an electride, count as an atom's unless the density has a maximum there.", "The values leave out spin–orbit coupling."], "values": {"mean_charges_e": {"Th": 0.83, "Pd": -1.81, "Sb": -1.6}, "mean_basin_volumes_Å3": {"Th": 28.6, "Pd": 25.8, "Sb": 32.0}}, "structure": {"cell": {"a": 8.728, "c": 3.962}, "sites": [["Th", "3f", 0.4193, 0, 0], ["Th", "3g", 0.749, 0, 0.5], ["Pd", "1a", 0, 0, 0], ["Sb", "2d", "1/3", "2/3", 0.5]], "relaxed_in": "r²SCAN+rVV10", "starting_structure": "a calculated one from the Open Quantum Materials Database"}, "ground_state": {"method": "r²SCAN+rVV10", "program": "our DFT code", "energy_above_hull_meV_per_atom": 0, "magnetic_order": "none"}, "run_times": {"this_property": ["Our DFT code, r²SCAN+rVV10 single point with Bader charges (9 atoms, 468 k-points): 30 s on 4 vCPUs (AMD EPYC)."]}}